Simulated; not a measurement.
{"formula": "La2IrAu3Ga4", "space_group": "P-4m2", "property": "optical response and colour of a metal", "method": {"name": "r²SCAN", "program": "dft", "known_error": "In our tests on 21 metals, its reflectance near 633 nm missed the measured one by 4 percentage points in the median, but by 19 to 28 in copper, TiN and AuAl₂, and in an earlier test by 38 in VN."}, "notes": ["The spectrum is that of independent particles, without local fields or spin–orbit coupling. The free electrons' damping isn't calculated, but taken as 0.1 eV. The transitions between bands are smeared by 0.1 eV, and their lifetimes, which would smooth peaks and dips, are left out.", "A reflectance is a flat surface's at normal incidence, and the colour is that of its mirror reflection in daylight. They and ε are means over polarisations. The film is free-standing and has that mean ε, and the sunlight is AM1.5G. The sphere is far smaller than the wavelength, and a value for a range is a mean over photon energy.", "r²SCAN puts the filled d bands of Au too high, so any transitions from them begin too low, in a true metal by some tenths of an eV. r²SCAN misplaces the f levels of La, so the transitions from or to them are unreliable.", "The lowest plasmon is taken as the first energy at which ε₁ rises through zero with an ε₂ under 2, or under 5 if that zero is sharp. The strongest peak of energy loss can lie far higher. Over 8 eV ε₁ often grazes zero, so the plasmon can be many eV wide, and another zero could have counted. Its energy hasn't been tested against measurement."], "values": {"unscreened_plasma_energy_of_free_electrons_eV": 4.04, "least_unscreened_plasma_energy_over_polarisations_eV": 1.81, "polarisation_of_plasmon_and_onset": "across c", "lowest_plasmon_eV": 13.23, "interband_onset_eV": null, "reflectance_percent": {"450 nm": 48, "550 nm": 54, "633 nm": 56, "650 nm": 56}, "permittivity_at_633_nm": {"ε1": -3.2, "ε2": 18}, "interband_ε2": {"0.5 eV": 91, "0.75 eV": 61, "1 eV": 35, "1.25 eV": 25, "1.5 eV": 19, "2 eV": 18, "3 eV": 9.6, "5 eV": 7.9}, "plasmonic_quality_−ε1/ε2_at_633_nm": 0.18, "colour_CIELAB": {"L*": 79, "a*": -1, "b*": 6, "C*": 6}, "sunlight_absorbed_by_an_opaque_piece_percent": 39, "daylight_through_a_10_nm_film_percent": 28, "width_of_hyperbolic_range_eV": 0.0, "absorption_of_a_small_sphere_in_water_um2_per_um3": {"400 to 700 nm": 21, "700 to 1350 nm": 5.8}, "mean_interband_ε2_from_800_to_2500_nm": 43}, "structure": {"cell": {"a": 4.381, "c": 10.561}, "sites": [["La", "2g", 0, 0.5, 0.249], ["Ir", "1a", 0, 0, 0], ["Au", "1b", 0.5, 0.5, 0], ["Au", "2g", 0, 0.5, 0.6347], ["Ga", "1c", 0.5, 0.5, 0.5], ["Ga", "1d", 0, 0, 0.5], ["Ga", "2g", 0, 0.5, 0.8762]], "relaxed_in": "r²SCAN", "starting_structure": "a calculated one from the Alexandria database"}, "ground_state": {"method": "r²SCAN", "program": "dft", "energy_above_hull_meV_per_atom": 38, "magnetic_order": "none"}, "notes_on_the_results": {"notes": ["The free electrons' plasma energy is 4.04 eV (4.8 across c and 1.8 along c). The plasmon is given for light polarised across c, where the crystal conducts best. That polarisation's ε₁ first rises through zero at 3.64 eV, but with an ε₂ of 8.2 that is too damped to count as a plasmon. The lowest zero that is sharp, or has little loss, is the plasmon at 13.23 eV.", "For light polarised across c, the ε₂ of the transitions between bands is already over 1 at 0.3 eV, the lowest energy that is looked at, so no onset is given. A clear window, in which it stays under 1 just above the plasmon, is looked for only where the plasmon lies under 5 eV.", "At 633 nm, depending on the polarisation, it reflects 58% across c and 52% along c, a contrast of 6 points.", "The absorption of a small sphere of it in water has no strong, clear peak between 0.5 and 5 eV, but rises to 66 μm² per μm³ by 5 eV. The sphere's plasmon needs ε₁ near −3.5 and a small ε₂.", "From 2.20 eV to 3.64 eV, ε₁ is negative for one polarisation and positive for another, and that is the widest of several such stretches. But to count as hyperbolic it has to be larger in size than ε₂ in both, and no such range is 0.05 eV wide. Within that stretch it comes nearest at 2.94 eV, where ε is −1.7 + 8.8i across c and 1.9 + 10i along c."]}, "run_times": {"this_property": ["r²SCAN single point with independent-particle optics (10 atoms, 294 k-points, 147-point k-mesh for the optics, 165 bands, k·p interpolation between the k-points): 2.2 min on 4 vCPUs (AMD EPYC)."]}}